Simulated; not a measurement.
{"formula": "AgCuAlF6", "space_group": "P-31c", "property": "band gap", "method": {"name": "HSE06, without phonons or spin–orbit coupling", "program": "dft", "known_error": "In our tests on 44 magnetic insulators of 3d metals, HSE06 missed the measured gap, mostly an edge of absorption, by 0.7 eV on average, and was usually too wide."}, "notes": ["HSE06's band edges were sought on its k-mesh, at points where the ground state's bands lie at or near their edges, and where its own levels pointed to a narrower gap. So a place that symmetry doesn't fix is usually taken from those bands, and is only rough.", "Excitations within a partly filled d shell can absorb light far below this gap.", "Coordinates of k are in the reciprocal axes of the conventional cell.", "The remaining notes are on the crystal's structure and ground state.", "r²SCAN can choose the wrong magnetic order, or give one to a crystal that really has none."], "caution": "The crystal's structure or ground state is in some doubt; see the notes after the results.", "values": {"band_gap_eV": 3.25, "gap_type": "indirect", "valence_top_at": "Γ", "conduction_bottom_at": "near k = (0.22, 0.22, 0.16)", "least_direct_gap_eV": 3.3, "least_direct_gap_at": "M", "sizes_of_the_largest_moments_within_atomic_spheres_μB": {"Cu": 0.83}}, "structure": {"cell": {"a": 5.139, "c": 10.279}, "sites": [["Ag", "2b", 0, 0, 0], ["Cu", "2c", "1/3", "2/3", 0.25], ["Al", "2d", "2/3", "1/3", 0.25], ["F", "12i", 0.0309, 0.3867, 0.6506]], "relaxed_in": "r²SCAN", "starting_structure": "a calculated one from the Alexandria database"}, "ground_state": {"method": "r²SCAN", "program": "dft", "energy_above_hull_meV_per_atom": 50, "band_gap_eV": 0.82, "magnetic_order": "antiferromagnetic", "kind_of_order_is_decided_in_this_method": false}, "notes_on_the_results": {"notes": ["The remaining notes are on the crystal's structure and ground state.", "The magnetic order is undecided, since the lowest states are too close to rank with confidence.", "The gap depends on the order: in r²SCAN and on the same k-points, another state, with a net moment of 1.0 μB per formula unit, has a gap that is 0.11 eV narrower.", "A distortion to a lower symmetry strains the crystal by up to 1.7% and shifts atoms by up to 0.09 Å, which is averaged out in the structure that is given."]}, "run_times": {"this_property": ["HSE06 single point with band energies (18 atoms, 30 k-points, bands at 6 k-points, spin-polarised): 95 s on 16 vCPUs (AMD EPYC)."]}}